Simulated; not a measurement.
{"material": "ZnO with Na on 16.7% of the cation sites and In on 16.7% of the cation sites, stress-free", "wanted": "its permittivity, stiffness and piezoelectric constants", "series": ["ZnO with 8 Na on cation sites and 8 X on cation sites, in a cell of 48 formula units, stress-free: the element X changes", "ZnO with n Na on cation sites and n In on cation sites, in a cell of 48 formula units, stress-free: the number n changes"], "method": "Plane-wave PAW DFT in our DFT code, at 0 K, in a neutral periodic cell of 48 formula units, Zn32Na8In8O48, with a smooth cutoff centred at 570 eV (510 in HSE06). Structures were searched with the learned potential PET-MAD, and relaxed on the forces of r²SCAN+rVV10. The cations are in one fixed quasi-random arrangement. The cell's a and c are relaxed, and it keeps its hexagonal shape. Values in r²SCAN, PBEsol, LDA and HSE06 are each relaxed again in that functional, on its own lattice. Gaps are between the last filled and the first empty level on four k-points that include Γ, after a search for lower electronic states. Optical permittivities and Born charges are by perturbation theory, on k-points that our DFT code refines. The ions' harmonic response, the stiffness and the Berry phases are by finite differences on a shifted 2×2×2 k-mesh, and in HSE06 on those four points.", "definitions": "Permittivities are relative and at fixed strain, stiffnesses are at fixed field, and piezoelectric constants are the proper ones. All are those of one domain, with no part from moving walls, hopping defects or a change of phase. Axis 3 is c, from a cation to the anion that it bonds along c, and the tensors are averaged about it. d33f = e33/C33 and e31f = e31 − e33·C13/C33 are a clamped film's, kt² = e33²/(e33² + ε₀·ε33·C33), and the sound speed is the longitudinal one at open circuit. The effective polar frequency is that at which one vibration with all the Born charges' strength would give the ions' part of the permittivity. The shifts are means along axis 3, for a field or a strain along it, and linearity is tested only there. Coordinations are Hoppe's effective ones.", "known_errors": ["Mean errors of r²SCAN+rVV10 against measurements at room temperature, with marks that were set beforehand: undoped wurtzites' stiffness, 5% on 15 values (mark 10%); undoped wurtzites' piezoelectric constants, 17% on 6 values (mark 20%); undoped wurtzites' static permittivity, 8% on 5 values (mark 15%); d33 in wurtzite alloys other than AlScN, 57% on 4 values (mark 30%), which misses; their gain in d33, 37% on 6 changes with doping (mark 50%); wurtzites' optical permittivity, 12% on 11 values (mark 10%) and 37% on 5 changes with doping (mark 50%), which misses.", "For ZnO and its alloys alone, the sizes were off by these amounts: static permittivity +12 to +18% (2 values); constants e +9 to +43% (3 values); constants d +71 to +122% (2 values); stiffness −19 to +14% (5 values); optical permittivity +13 to +20% (7 values).", "Most alloys' measured values are films' or resonators', and laboratories differ by up to about half, so that error may not all be the method's. Strained films, GaN's piezoelectric constants and hosts other than AlN, GaN and ZnO weren't checked against measurements.", "Against denser k-meshes, in three alloys, the semilocal permittivities, stiffnesses and e33 moved by 0.2% at most, and the shears' e by under 2%.", "In 8 polar cells VASP, along our DFT code's patterns of shifts, differed on average by 12.6% in the ions' part of ε33, 1.2% in e33 and 0.3% in C33.", "In 12 nitride alloys, the standard deviation between two or three quasi-random arrangements was 0 to 8% in e33, 1 to 12% in d33f and 0 to 5% in ε33."], "doubts": ["Some of these results are doubtful; see the notes after them."], "phases": {"wurtzite": {"static_permittivity_33": {"r²SCAN+rVV10": 11.1, "r²SCAN": 10.92, "HSE06": 9.78}, "static_permittivity_11": {"r²SCAN+rVV10": 10.1, "r²SCAN": 9.89, "HSE06": 8.86}, "optical_permittivity_33": {"r²SCAN+rVV10": 4.82, "r²SCAN": 4.74, "HSE06": 3.73}, "optical_permittivity_11": {"r²SCAN+rVV10": 4.69, "r²SCAN": 4.61, "HSE06": 3.68}, "e33_C_per_m2": {"r²SCAN+rVV10": 1.73, "r²SCAN": 1.54, "HSE06": 1.3}, "e31_C_per_m2": {"r²SCAN+rVV10": -0.66, "r²SCAN": -0.61, "HSE06": -0.54}, "e15_C_per_m2": {"r²SCAN+rVV10": -0.56, "r²SCAN": -0.49, "HSE06": -0.41}, "d33_pm_per_V": {"r²SCAN+rVV10": 35.2, "r²SCAN": 26.7, "HSE06": 18.7}, "d31_pm_per_V": {"r²SCAN+rVV10": -14.5, "r²SCAN": -11.3, "HSE06": -8.0}, "d15_pm_per_V": {"r²SCAN+rVV10": -19.0, "r²SCAN": -15.5, "HSE06": -11.5}, "d33f_pm_per_V": {"r²SCAN+rVV10": 14.7, "r²SCAN": 12.02, "HSE06": 9.53}, "e31f_C_per_m2": {"r²SCAN+rVV10": -1.88, "r²SCAN": -1.61, "HSE06": -1.28}, "thickness_coupling_kt2_percent": {"r²SCAN+rVV10": 20.5, "r²SCAN": 16.1, "HSE06": 12.5}, "C33_GPa": {"r²SCAN+rVV10": 117, "r²SCAN": 128, "HSE06": 136}, "C11_GPa": {"r²SCAN+rVV10": 151, "r²SCAN": 155, "HSE06": 158}, "C12_GPa": {"r²SCAN+rVV10": 97, "r²SCAN": 96, "HSE06": 91}, "C13_GPa": {"r²SCAN+rVV10": 83, "r²SCAN": 83, "HSE06": 78}, "C44_GPa": {"r²SCAN+rVV10": 30, "r²SCAN": 32, "HSE06": 35}, "sound_speed_along_c_km_per_s": {"r²SCAN+rVV10": 5.24, "r²SCAN": 5.36, "HSE06": 5.45}, "gap_eV": {"r²SCAN+rVV10": 0.44, "r²SCAN": 0.45, "PBEsol": 0.1, "LDA": 0.12, "HSE06": 1.52}, "lattice_constants_A": {"r²SCAN+rVV10": [3.346, 5.259], "r²SCAN": [3.356, 5.289], "PBEsol": [3.349, 5.305], "LDA": [3.305, 5.226], "HSE06": [3.366, 5.317]}, "no_value": {"PBEsol": "Its gap is under 0.3 eV, so no response was calculated.", "LDA": "Its gap is under 0.3 eV, so no response was calculated."}, "what_explains_them_in_r²SCAN+rVV10": {"c_over_a": 1.572, "mean_u": 0.3874, "least_and_most_buckling_of_a_column_A": [0.33, 0.72], "volume_per_cation_site_A3": 25.49, "density_g_per_cm3": 5.378, "by_element": {"Zn": {"coordination": 3.9, "bond_A": 1.969, "bader_charge_e": 1.28, "born_charge_11_33_e": [2.08, 2.1], "shift_against_O_pm_per_MV_per_cm": 0.33, "shift_against_O_pm_per_percent_of_strain": 1.09}, "Na": {"coordination": 4.0, "bond_A": 2.213, "bader_charge_e": 0.86, "born_charge_11_33_e": [0.99, 1.04], "shift_against_O_pm_per_MV_per_cm": 0.27, "shift_against_O_pm_per_percent_of_strain": 2.5}, "In": {"coordination": 4.0, "bond_A": 2.07, "bader_charge_e": 1.83, "born_charge_11_33_e": [2.89, 3.08], "shift_against_O_pm_per_MV_per_cm": 0.74, "shift_against_O_pm_per_percent_of_strain": 2.76}, "O": {"coordination": 3.7, "bond_A": 2.007, "bader_charge_e": -1.3, "born_charge_11_33_e": [-2.03, -2.09]}}, "largest_shear_stress_that_the_held_shape_leaves_GPa": 0.4, "effective_polar_frequency_11_33_per_cm": [342, 326], "ions'_part_of_the_permittivity_33": {"linear": 6.28, "between fields of ±1 MV/cm": 6.28}, "with_the_ions_clamped": {"e33_C_per_m2": -0.46, "C33_GPa": 266}, "ions'_part_of_e33_C_per_m2": {"linear": 2.19, "between strains of ±0.5%": 2.19}}}}, "changes": {"from": "ZnO, stress-free", "the wurtzite phase's static permittivity along c": {"r²SCAN+rVV10": 1.58, "r²SCAN": 1.27, "HSE06": 0.74, "methods_agree_on_the_sign": "yes"}, "the wurtzite phase's e33, in C/m²": {"r²SCAN+rVV10": 0.4, "r²SCAN": 0.28, "HSE06": 0.14, "methods_agree_on_the_sign": "yes"}, "the wurtzite phase's d33 with its plane clamped, in pm/V": {"r²SCAN+rVV10": 8.75, "r²SCAN": 6.31, "HSE06": 4.23, "methods_agree_on_the_sign": "yes"}, "the wurtzite phase's thickness coupling kt², in %": {"r²SCAN+rVV10": 11.9, "r²SCAN": 8.3, "HSE06": 5.4, "methods_agree_on_the_sign": "yes"}, "the wurtzite phase's C33, in GPa": {"r²SCAN+rVV10": -106, "r²SCAN": -93, "HSE06": -83, "methods_agree_on_the_sign": "yes"}}, "r²SCAN+rVV10_structure_of_the_wurtzite_phase": {"cell_A": [[10.037, 0.0, 0.0], [0.0, 11.59, 0.0], [0.0, 0.0, 10.518]], "fractional_positions": {"Zn": "0.9891 0.0106 0.9971; 0.1667 0.2397 0.9990; 0.0040 0.1594 0.2496; 0.9938 0.0068 0.5004; 0.1593 0.2524 0.5010; 0.9987 0.1654 0.7488; 0.1681 0.4080 0.7473; 0.9986 0.6724 0.2665; 0.1617 0.9322 0.2493; 0.9966 0.4993 0.5245; 0.9869 0.6659 0.7455; 0.1639 0.9307 0.7491; 0.3294 0.1690 0.2543; 0.5048 0.4051 0.2543; 0.5054 0.2465 0.5070; 0.3334 0.4919 0.0130; 0.5086 0.7496 0.9884; 0.5076 0.9288 0.2522; 0.5165 0.7574 0.5094; 0.4943 0.9096 0.7424; 0.8335 0.2387 0.9960; 0.6675 0.1576 0.2538; 0.6684 0.9987 0.5016; 0.8325 0.2410 0.5075; 0.6675 0.1584 0.7412; 0.8277 0.4052 0.7481; 0.6635 0.4972 0.9937; 0.8337 0.9249 0.2551; 0.6724 0.5010 0.5166; 0.8332 0.7582 0.5062; 0.6742 0.6683 0.7553; 0.8343 0.9221 0.7484", "Na": "0.1645 0.4059 0.2460; 0.3356 0.0033 0.0075; 0.3395 0.0083 0.4727; 0.3308 0.1528 0.7273; 0.5017 0.4208 0.7489; 0.3423 0.6700 0.7709; 0.6596 0.9937 0.9870; 0.8274 0.7611 0.9973", "In": "0.9981 0.4946 0.9877; 0.1588 0.7647 0.9887; 0.1711 0.7623 0.5196; 0.4989 0.2477 0.9901; 0.3338 0.6726 0.2286; 0.3313 0.4918 0.4967; 0.8380 0.4083 0.2583; 0.6740 0.6699 0.2499", "O": "0.9957 0.9998 0.1880; 0.1634 0.2286 0.1835; 0.9958 0.1694 0.4369; 0.1489 0.4216 0.4519; 0.9987 0.0054 0.6855; 0.1447 0.2554 0.6844; 0.9994 0.1746 0.9385; 0.1741 0.4128 0.9476; 0.9866 0.5145 0.1878; 0.1543 0.7584 0.1956; 0.0011 0.6635 0.4553; 0.1418 0.9154 0.4320; 0.9946 0.4970 0.7141; 0.1484 0.7548 0.7124; 0.0033 0.6624 0.9351; 0.1505 0.9296 0.9372; 0.3355 0.0004 0.2234; 0.5063 0.2459 0.1942; 0.3329 0.2054 0.4351; 0.5149 0.4218 0.4422; 0.3285 0.9635 0.6740; 0.5188 0.2442 0.6851; 0.3273 0.1782 0.9371; 0.4970 0.4231 0.9622; 0.3507 0.4974 0.2067; 0.5092 0.7593 0.1881; 0.3361 0.6720 0.4356; 0.5264 0.9041 0.4326; 0.3129 0.4999 0.6876; 0.5208 0.7448 0.6866; 0.3285 0.6625 0.0011; 0.4858 0.8951 0.9250; 0.6719 0.0005 0.1992; 0.8342 0.2428 0.1895; 0.6706 0.1664 0.4402; 0.8361 0.4142 0.4541; 0.6663 0.9954 0.6881; 0.8340 0.2461 0.6924; 0.6725 0.1776 0.9307; 0.8248 0.4082 0.9472; 0.6680 0.4955 0.1937; 0.8437 0.7573 0.2104; 0.6765 0.6612 0.4460; 0.8354 0.9178 0.4446; 0.6904 0.5089 0.6959; 0.8337 0.7543 0.6917; 0.6568 0.6540 0.9452; 0.8482 0.9297 0.9262"}}, "notes_on_the_results": {"doubts": ["In r²SCAN+rVV10 and r²SCAN the wurtzite phase's gap is under 0.6 eV, where a functional's error in the gap can weigh heavily on the responses."]}, "run_times": ["one phase's search with PET-MAD, and its r²SCAN+rVV10 relaxations in our DFT code, 2 runs (96 atoms): 275 to 310 s each on 8 vCPUs (Intel Xeon).", "r²SCAN+rVV10 relaxations and responses to fields and strains, for 1 phase, in our DFT code (96 atoms): 6,425 s on 16 vCPUs (AMD EPYC).", "the phases relaxed again in r²SCAN, in our DFT code, with steps from PET-MAD (96 atoms): 171 s on 8 vCPUs (Intel Xeon).", "r²SCAN relaxations and responses to fields and strains, for 1 phase, in our DFT code (96 atoms): 4,496 s on 16 vCPUs (Intel Xeon).", "the phases relaxed again in PBEsol, in our DFT code, with steps from PET-MAD (96 atoms): 56 s on 8 vCPUs (AMD EPYC).", "PBEsol relaxations and responses to fields and strains, for 1 phase, in our DFT code (96 atoms): 237 s on 16 vCPUs (Intel Xeon).", "the phases relaxed again in LDA, in our DFT code, with steps from PET-MAD (96 atoms): 42 s on 8 vCPUs (AMD EPYC).", "LDA relaxations and responses to fields and strains, for 1 phase, in our DFT code (96 atoms): 37 s on 16 vCPUs (AMD EPYC).", "HSE06 relaxations and responses to fields and strains, for 1 phase, in our DFT code (96 atoms): 8,324 s on 16 vCPUs (Intel Xeon)."]}